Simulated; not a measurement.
{"material": "amorphous SiO₂/largely crystalline HfO₂ with an oxide layer of 75% Be and 25% Ce", "family": "dipole layers between amorphous silica and largely crystalline hafnia", "design": {"dopant": "Be", "codopant": "Ce", "share": 25}, "added_cations_1e14_per_cm2": {"Be": 5.44, "Ce": 1.81}, "method": "Learned potentials made this structure. NEP89 quenched the two films, and PET-MAD relaxed them, and then, with every mass set to 25 u, melted the middle of the stack at 5000 K, held it at 3200 K for 4.5 ps, cooled it to 1400 K in 9 ps and then to 100 K, and relaxed it. r²SCAN at 500 eV (PAW, Γ point, dipole correction) then relaxed it for up to 12 steps, towards 0.12 eV/Å. Atoms tagged 0 stayed where the potentials put them, and those tagged 2 moved as one body. The undoped stacks' and crystalline oxides' values were calculated beforehand in the DFT code, with the same PAW files. A threshold shift is the vacuum step of a blank, which is the same stack with a layer of HfO₂, less this stack's.", "check_against_measurements": "This method missed its check: for six elements, differences between mean shifts were 0.32 V off, where 0.25 was allowed and predicting no change gives 0.44. That supports a large change's direction, and not its size. The other quantities are unchecked. No measured shift was compared for Be. No measured shift was compared for Ce.", "limits": "There is no silicon channel, gate metal or fixed charge, and the layer was put at the interface by hand. The potentials have no explicit long-range electrostatics. PET-MAD's energies favour large dipoles more than r²SCAN's do, so it probably exaggerates differences between layers. The slab's free faces can set its gap. The melt's height is fixed by an assumed volume for each oxide, which the added thickness mostly repeats.", "note": "This is one small glass. Its step scatters from glass to glass by 0.6 to 1.2 V, depending on the layer, so only the mean of many is a prediction. A state's shares are as the DFT code divides it among the atoms, and another division would give other shares.", "zero_of_the_shifts": "The blank only adds HfO₂ to HfO₂, which should shift nothing, yet its vacuum step lies 0.26 ± 0.05 V from that of the stack with no layer, for an unknown cause. So the zero of these shifts is unsure by about that much, and those from the blank were mostly more negative than the measured ones. This layer's mean shift is negative from the blank and positive from the stack with no layer, so the calculation doesn't show which way it moves a threshold.", "threshold_shift_of_all_cells_V": {"mean": -0.1, "standard_error": 0.067, "cells": 124, "mean_from_the_stack_with_no_layer": 0.153}, "r2SCAN": {"vacuum_step_hafnia_less_silica_eV": -1.546, "slab_gap_eV": 1.394, "highest_filled_state_shares": {"O": 0.95, "Si": 0.01, "Hf": 0.03, "Be": 0.01, "Ce": 0.01}, "lowest_empty_state_shares": {"O": 0.04, "Si": 0.0, "Hf": 0.0, "Be": 0.0, "Ce": 0.96}, "threshold_shift_V": 0.045, "largest_force_left_eV_per_angstrom": 0.082, "dopants": {"Be": {"effective_coordination_number": 3.38, "oxygen_bond_angstrom": 1.597, "share_of_its_oxygens_on_Si": 0.29, "share_of_its_oxygens_on_Hf": 0.71}, "Ce": {"effective_coordination_number": 4.07, "oxygen_bond_angstrom": 2.193, "share_of_its_oxygens_on_Si": 0.4, "share_of_its_oxygens_on_Hf": 0.5}}, "Si_O_Si_bridges": 43, "oxygens_on_one_Si": 10, "O_O_bonds": 0}, "structure_from_the_learned_potentials": {"cell_angstrom": [10.5, 10.5, 28.0], "elements": "O Si O O O O Si O O O Si O O O Si O O Si O Si O Si O O O Si O Si Si O Si Si O O O O Si O O O O O Si O O O O O Si Si Si Si O O O O O O O O Si O O Si Si Si O O Si O Si O O Hf O Hf Hf Hf Hf O Hf O Hf Hf O O Hf O Hf O Hf O Hf O O Hf O O O Hf O Hf O O O O O O O O O O Hf O O O O O O O O O O O Hf Hf Hf O Hf O O Hf O O O O Hf O Hf O Hf O O O Be Be O O Ce O Ce O Be Be O O O Be Be O O O", "tags": "010100001001101001000101011101000010001111011110110101011011111010010011112211221221121212112222111112212221122121222111122212211112121112222121111111111111111111", "positions_angstrom": [[2.121, 7.28, 5.262], [6.372, 9.227, 9.856], [10.264, 1.556, 7.997], [4.297, 4.565, 18.881], [2.691, 8.242, 7.752], [8.355, 8.876, 6.817], [4.831, 10.38, 6.146], [0.05, 10.174, 6.037], [6.584, 0.702, 12.463], [6.27, 8.581, 8.385], [0.687, 0.964, 6.774], [2.274, 9.066, 10.917], [1.42, 2.36, 9.878], [10.127, 7.461, 5.633], [1.218, 7.884, 11.229], [0.096, 8.623, 8.049], [5.405, 4.219, 6.412], [5.096, 5.426, 10.277], [1.073, 3.748, 7.602], [0.381, 2.865, 8.756], [3.674, 9.359, 5.568], [9.078, 3.446, 10.933], [3.021, 3.514, 5.739], [7.51, 8.516, 10.831], [0.8, 4.905, 5.278], [6.398, 3.888, 14.892], [6.277, 4.666, 13.461], [3.936, 3.6, 12.266], [0.868, 6.426, 5.846], [2.365, 3.114, 12.158], [1.425, 3.586, 6.027], [3.498, 0.993, 8.369], [4.831, 1.484, 5.672], [4.603, 10.494, 7.738], [6.755, 0.302, 9.826], [6.742, 6.724, 6.655], [9.913, 8.779, 6.587], [4.023, 2.496, 7.971], [3.472, 0.686, 9.95], [3.83, 6.319, 10.764], [6.191, 7.738, 14.851], [8.511, 4.753, 11.614], [6.857, 8.356, 6.899], [6.352, 5.944, 11.211], [3.596, 5.014, 13.066], [9.695, 3.709, 9.458], [4.705, 3.916, 10.856], [1.055, 6.288, 7.465], [3.389, 6.488, 12.348], [7.322, 5.452, 12.453], [1.317, 7.613, 8.355], [8.793, 9.074, 11.739], [0.813, 2.128, 5.624], [10.201, 8.334, 11.517], [2.126, 0.716, 7.516], [3.843, 10.442, 12.544], [1.231, 0.736, 12.119], [6.137, 9.443, 5.903], [7.802, 2.469, 10.83], [1.215, 7.066, 9.84], [3.593, 9.972, 11.031], [0.386, 1.901, 15.982], [0.604, 6.403, 15.357], [5.452, 5.758, 7.026], [7.49, 0.937, 11.142], [3.242, 7.932, 6.234], [4.287, 6.706, 6.419], [4.952, 9.095, 10.653], [4.372, 2.923, 6.428], [5.309, 5.519, 8.632], [1.209, 2.169, 11.48], [10.014, 3.831, 14.515], [4.2, 10.126, 19.105], [9.268, 5.7, 15.132], [2.607, 3.58, 20.716], [4.357, 4.994, 21.202], [6.718, 7.61, 16.751], [1.094, 6.042, 17.244], [4.357, 10.242, 21.216], [6.111, 6.106, 20.922], [2.8, 8.505, 18.656], [9.606, 3.576, 20.721], [0.857, 4.992, 21.202], [8.897, 2.378, 15.522], [0.62, 7.615, 18.406], [2.606, 0.854, 20.92], [9.429, 8.841, 18.596], [4.356, 8.868, 22.688], [9.502, 9.317, 14.976], [7.853, 3.619, 22.675], [4.658, 0.364, 17.31], [2.734, 9.747, 17.053], [9.608, 2.326, 22.304], [2.606, 8.828, 20.732], [4.353, 3.622, 22.673], [0.858, 10.24, 21.216], [8.096, 10.44, 19.039], [8.679, 7.59, 16.102], [0.733, 2.248, 18.625], [1.184, 0.59, 17.404], [2.438, 1.32, 14.37], [7.859, 4.992, 21.206], [0.856, 6.426, 22.733], [7.038, 2.444, 14.466], [4.357, 1.183, 22.733], [6.104, 3.582, 20.718], [6.104, 8.83, 20.733], [0.926, 4.791, 19.078], [2.137, 4.25, 16.766], [0.858, 1.182, 22.734], [0.86, 3.621, 22.673], [8.327, 8.944, 13.281], [2.607, 7.573, 22.312], [7.675, 4.43, 15.791], [7.862, 6.426, 22.736], [9.607, 0.849, 20.925], [6.109, 0.854, 20.922], [8.637, 0.544, 15.006], [5.896, 9.375, 17.007], [8.555, 2.212, 17.545], [10.056, 9.836, 16.951], [9.608, 6.104, 20.918], [9.605, 8.826, 20.731], [4.357, 6.427, 22.732], [6.05, 3.97, 17.954], [7.856, 10.24, 21.218], [6.107, 2.33, 22.303], [8.235, 6.272, 13.505], [2.463, 3.376, 18.567], [5.764, 5.945, 17.339], [3.052, 1.777, 17.512], [2.608, 2.331, 22.302], [9.814, 4.916, 17.091], [2.606, 6.106, 20.917], [4.692, 7.52, 19.036], [5.269, 3.691, 16.017], [9.618, 3.636, 18.599], [7.857, 1.181, 22.738], [9.608, 7.572, 22.312], [0.857, 8.868, 22.688], [6.109, 7.575, 22.314], [7.573, 7.814, 18.691], [7.852, 8.866, 22.689], [7.766, 4.462, 18.988], [6.003, 1.532, 13.703], [4.39, 6.25, 18.132], [2.969, 6.732, 17.59], [10.278, 2.862, 11.841], [5.724, 9.099, 13.465], [1.806, 6.889, 12.358], [1.69, 3.259, 14.847], [0.707, 9.69, 14.251], [7.54, 1.156, 18.251], [1.481, 0.286, 13.559], [5.1, 0.483, 14.674], [8.905, 0.139, 11.316], [6.063, 1.766, 17.98], [3.878, 1.035, 13.736], [6.141, 7.948, 19.444], [4.628, 2.467, 13.201], [0.901, 10.033, 19.121], [4.238, 7.636, 13.045]]}, "structure_after_r2SCAN": {"cell_angstrom": [10.5, 10.5, 28.0], "elements": "O Si O O O O Si O O O Si O O O Si O O Si O Si O Si O O O Si O Si Si O Si Si O O O O Si O O O O O Si O O O O O Si Si Si Si O O O O O O O O Si O O Si Si Si O O Si O Si O O Hf O Hf Hf Hf Hf O Hf O Hf Hf O O Hf O Hf O Hf O Hf O O Hf O O O Hf O Hf O O O O O O O O O O Hf O O O O O O O O O O O Hf Hf Hf O Hf O O Hf O O O O Hf O Hf O Hf O O O Be Be O O Ce O Ce O Be Be O O O Be Be O O O", "tags": "010100001001101001000101011101000010001111011110110101011011111010010011112211221221121212112222111112212221122121222111122212211112121112222121111111111111111111", "positions_angstrom": [[2.121, 7.28, 5.262], [6.407, 9.296, 9.832], [10.264, 1.556, 7.997], [4.666, 5.025, 18.618], [2.691, 8.242, 7.752], [8.355, 8.876, 6.817], [4.831, 10.38, 6.146], [0.05, 10.174, 6.037], [6.624, 0.838, 12.416], [6.27, 8.581, 8.385], [0.687, 0.964, 6.774], [2.366, 9.114, 10.95], [1.473, 2.42, 9.834], [10.127, 7.461, 5.633], [1.267, 7.97, 11.226], [0.096, 8.623, 8.049], [5.405, 4.219, 6.412], [5.17, 5.562, 10.249], [1.073, 3.748, 7.602], [0.381, 2.865, 8.756], [3.674, 9.359, 5.568], [9.105, 3.517, 10.886], [3.021, 3.514, 5.739], [7.584, 8.625, 10.787], [0.8, 4.905, 5.278], [6.64, 4.186, 14.742], [6.413, 4.938, 13.32], [4.007, 3.75, 12.18], [0.868, 6.426, 5.846], [2.427, 3.282, 12.057], [1.425, 3.586, 6.027], [3.498, 0.993, 8.369], [4.831, 1.484, 5.672], [4.603, 10.494, 7.738], [6.763, 0.381, 9.774], [6.742, 6.724, 6.655], [9.913, 8.779, 6.587], [4.023, 2.496, 7.971], [3.516, 0.739, 9.959], [3.922, 6.456, 10.776], [6.369, 7.802, 14.692], [8.604, 4.861, 11.528], [6.857, 8.356, 6.899], [6.473, 6.128, 11.059], [3.658, 5.135, 13.041], [9.7, 3.74, 9.406], [4.802, 4.058, 10.816], [1.055, 6.288, 7.465], [3.451, 6.636, 12.342], [7.462, 5.686, 12.298], [1.317, 7.613, 8.355], [8.852, 9.222, 11.677], [0.813, 2.128, 5.624], [10.265, 8.474, 11.497], [2.126, 0.716, 7.516], [3.881, 10.575, 12.587], [1.377, 0.861, 12.041], [6.137, 9.443, 5.903], [7.795, 2.587, 10.795], [1.244, 7.122, 9.858], [3.652, 10.061, 11.069], [0.666, 2.453, 15.813], [0.917, 6.763, 15.031], [5.452, 5.758, 7.026], [7.508, 1.044, 11.072], [3.242, 7.932, 6.234], [4.287, 6.706, 6.419], [5.029, 9.199, 10.716], [4.372, 2.923, 6.428], [5.309, 5.519, 8.632], [1.266, 2.287, 11.427], [10.325, 4.23, 14.197], [4.622, 10.536, 18.739], [9.567, 6.088, 14.852], [3.022, 4.045, 20.368], [4.772, 5.46, 20.854], [7.071, 7.983, 16.551], [1.477, 6.482, 16.909], [4.772, 10.707, 20.867], [6.526, 6.572, 20.574], [3.244, 8.96, 18.308], [10.021, 4.042, 20.372], [1.272, 5.457, 20.854], [9.2, 2.794, 15.202], [0.966, 8.045, 18.041], [3.022, 1.32, 20.571], [9.827, 9.272, 18.278], [4.771, 9.333, 22.339], [9.791, 9.708, 14.738], [8.268, 4.084, 22.327], [5.064, 0.809, 16.9], [3.137, 10.152, 16.698], [10.023, 2.791, 21.956], [3.021, 9.293, 20.384], [4.768, 4.088, 22.325], [1.273, 10.705, 20.867], [8.483, 10.868, 18.722], [8.987, 7.975, 15.828], [1.157, 2.667, 18.335], [1.597, 1.022, 17.06], [2.545, 1.543, 14.326], [8.274, 5.457, 20.857], [1.271, 6.891, 22.385], [7.202, 2.702, 14.323], [4.772, 1.648, 22.384], [6.519, 4.047, 20.37], [6.519, 9.295, 20.384], [1.326, 5.231, 18.727], [2.506, 4.671, 16.44], [1.272, 1.647, 22.386], [1.275, 4.086, 22.325], [8.415, 9.206, 13.231], [3.022, 8.038, 21.963], [8.009, 4.737, 15.484], [8.277, 6.891, 22.388], [10.022, 1.314, 20.576], [6.524, 1.32, 20.574], [9.183, 1.028, 14.485], [6.377, 9.821, 16.562], [8.899, 2.626, 17.244], [10.384, 10.326, 16.643], [10.023, 6.57, 20.57], [10.02, 9.291, 20.382], [4.772, 6.892, 22.383], [6.455, 4.348, 17.808], [8.27, 10.705, 20.869], [6.522, 2.795, 21.954], [8.42, 6.565, 13.251], [2.86, 3.804, 18.247], [6.216, 6.264, 17.118], [3.448, 2.199, 17.202], [3.023, 2.796, 21.953], [10.181, 5.322, 16.761], [3.021, 6.572, 20.569], [5.173, 7.98, 18.596], [5.564, 4.045, 15.911], [10.033, 4.031, 18.259], [8.272, 1.646, 22.389], [10.024, 8.038, 21.963], [1.272, 9.333, 22.339], [6.524, 8.04, 21.965], [7.995, 8.232, 18.428], [8.267, 9.332, 22.341], [8.215, 4.905, 18.696], [6.128, 1.771, 13.62], [4.798, 6.634, 17.813], [3.362, 7.138, 17.288], [10.31, 2.917, 11.784], [5.784, 9.258, 13.496], [1.849, 6.946, 12.338], [1.94, 3.665, 14.604], [1.038, 9.748, 14.062], [7.911, 1.565, 17.936], [1.75, 0.432, 13.449], [5.204, 0.827, 14.676], [8.944, 0.273, 11.194], [6.447, 2.152, 17.703], [3.979, 1.265, 13.708], [6.568, 8.387, 19.141], [4.708, 2.649, 13.119], [1.344, 10.464, 18.76], [4.27, 7.783, 13.069]]}, "run_times": ["melt and quench of 2 cells with the learned potential PET-MAD, 64 runs (162 atoms): 1,854 to 4,591 s each on 4 vCPUs (AMD EPYC, Intel Xeon).", "r²SCAN relaxation, 128 runs (162 atoms): 320 to 6,192 s each on 16 vCPUs (AMD EPYC, Intel Xeon).", "HSE06 single point, 4 runs (162 atoms): 455 to 1,738 s each on 16 vCPUs (AMD EPYC, Intel Xeon)."]}